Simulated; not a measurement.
{"formula": "Fe2Pt5Al", "space_group": "Pbam", "property": "orbital make-up of the electronic states", "method": {"name": "r²SCAN, with Löwdin's projections of the states", "program": "our DFT code", "known_error": "In our tests on 61 crystals, our DFT code and VASP agreed within 0.05 eV on a centre and 1 point on a share nine times in ten, but another choice of orbitals often changes a share by 10 to 60% of itself, and typically moves a centre by 0.1 eV, or by 0.3 for an early metal's d and 0.7 for a metal's p."}, "notes": ["Our DFT code projects the states on free atoms' orbitals, made orthogonal by Löwdin's method, and our own script averages over energy, so counts and shares are approximate.", "A shell's centre is the mean energy of the middle 80% of its filled states, over all its element's atoms, and its marks are the means around their 10% and 90% points. Its count includes its share of the bonds, so a formally empty shell has one too.", "Energies are from the Fermi level, and states are counted down to −12 eV, or −17 for Al 3p. A shell may have gaps between its marks, so its centre is a mean and needn't be a level. Weight in a distant band can pull a mark far out, and the centre too.", "Densities of states are of both spins, and are converged to about 5%, except beside narrow peaks and in dips. Those at the Fermi level are averaged over about 0.1 eV, so beside a steep edge they take in its tail.", "The rest of the states lies in shells that aren't named, such as most elements' outer s, or in no orbital, as between the atoms. Most metals' empty p shells aren't projected on, so their neighbours' counts and shares take in part of that weight.", "These states are calculated without spin–orbit coupling, which would split Pt 5d.", "The remaining notes are on the crystal's structure and ground state.", "r²SCAN puts the magnetic metals Cr, Fe and Co too low in energy beside many of their compounds, so one that has been made can seem unstable, most of all where that element is among its competing phases.", "A non-collinear magnetic order, of which none was calculated, may be lower.", "r²SCAN can give a metal moments that are too large, or that the real one lacks, and can choose the wrong order."], "values": {"filled_shells": {"Fe 3d": {"electrons_per_atom": 6.4, "centre_eV": -4.16, "lower_mark_eV": -6.2, "upper_mark_eV": -1.4}, "Pt 5d": {"electrons_per_atom": 9.1, "centre_eV": -3.96, "lower_mark_eV": -6.4, "upper_mark_eV": -1.6}, "Al 3p": {"electrons_per_atom": 2.4, "centre_eV": -4.95, "lower_mark_eV": -8.0, "upper_mark_eV": -1.3}}, "states_at_the_fermi_level_per_eV_per_atom": 0.44, "mean_states_per_eV_per_atom_in_ranges_from_the_fermi_level": {"−1.5 to 0 eV": 0.51, "−0.3 to 0 eV": 0.32, "0 to 0.3 eV": 0.74, "0 to 1.5 eV": 0.85}, "shares_at_the_fermi_level_percent": {"Fe 3d": 46, "Pt 5d": 34, "Al 3p": 4, "the rest": 17}, "states_at_the_fermi_level_per_eV_per_atom_of_its_element": {"Fe 3d": 0.8, "Pt 5d": 0.23, "Al 3p": 0.13}}, "structure": {"cell": {"a": 5.418, "b": 10.688, "c": 3.987}, "sites": [["Fe", "4g", 0.1925, 0.1386, 0], ["Pt", "2b", 0, 0, 0.5], ["Pt", "4g", 0.2013, 0.3926, 0], ["Pt", "4h", 0.0565, 0.7394, 0.5], ["Al", "2d", 0, 0.5, 0.5]], "relaxed_in": "r²SCAN", "starting_structure": "a calculated one from the Alexandria database"}, "ground_state": {"method": "r²SCAN", "program": "our DFT code", "energy_above_hull_meV_per_atom": 10, "magnetic_order": "antiferromagnetic"}, "notes_on_the_results": {"notes": ["Within 1.5 eV of the Fermi level the density of states, per eV and atom and averaged over about 0.1 eV, is highest (1.38) at +0.55 eV. It stays above half of that from +0.08 to +1.13 eV. Within 1.5 eV of the Fermi level it is lowest (0.30) at −0.15 eV."]}, "run_times": {"this_property": ["Our DFT code, r²SCAN single point with density of states (32 atoms, 140 k-points, 648-point k-mesh for the density of states, spin-polarised): 17 min on 16 vCPUs (Intel Xeon)."]}}